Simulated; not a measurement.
{"formula": "Ta4Nb2Si3C3", "space_group": "C2/c", "property": "plasma frequency and Fermi velocity", "method": {"name": "r²SCAN", "program": "The DFT code and BoltzTraP2 26.3.1", "known_error": "In our tests on 28 metals, its plasma frequencies missed the measured ones by 13% in the median and were mostly too high, most of all in the magnets Fe and FeSn, at 1.7 and 2.6 times the measured."}, "notes": ["The sums over the Fermi surface are at 300 K, without spin–orbit coupling. The plasma frequency is Drude's, unscreened. All electrons are taken to have one mean free path λ, which isn't calculated. Correlations that make electrons heavier are left out."], "caution": "Some of these results are doubtful; see the notes after them.", "values": {"plasma_frequency_eV": 4.27, "rms_fermi_velocity_1e5_m_per_s": 5.75, "resistivity_times_mean_free_path_1e-16_ohm_m2": 16.5, "lowest_plasma_frequency_eV": 3.89, "highest_plasma_frequency_eV": 4.92, "resistivity_times_mean_free_path_along_best_axis_1e-16_ohm_m2": 12.8, "resistivity_times_mean_free_path_along_worst_axis_1e-16_ohm_m2": 19.3}, "structure": {"cell": {"a": 9.656, "b": 5.577, "c": 12.702, "beta": 104.68}, "sites": [["Ta", "8f", 0.1155, 0.0851, 0.0965], ["Ta", "8f", 0.2187, 0.0826, 0.4035], ["Nb", "8f", 0.0498, 0.4174, 0.9019], ["Si", "4e", 0, 0.9184, 0.25], ["Si", "8f", 0.1676, 0.4158, 0.2502], ["C", "4c", 0.25, 0.25, 0], ["C", "8f", 0.0846, 0.2463, 0.5]], "relaxed_in": "r²SCAN", "starting_structure": "a calculated one from the Open Quantum Materials Database"}, "ground_state": {"method": "r²SCAN", "program": "dft", "energy_above_hull_meV_per_atom": 83, "magnetic_order": "none"}, "notes_on_the_results": {"notes": ["The plasma frequency is 4.92 eV normal to the ab plane, 3.92 along a and 3.89 along b, with a root mean square of 4.27. On their own k-mesh, these sums have 0.29 states per eV and atom at the Fermi level.", "The resistivity times λ is 12.8 × 10⁻¹⁶ Ω m² normal to the ab plane, 19.0 along a and 19.3 along b, with a harmonic mean of 16.5.", "A check of the slopes at some points suggests that the interpolation makes the plasma frequency about 4% too low."]}, "run_times": {"this_property": ["r²SCAN single point with band energies, 25 runs (24 atoms, 144 k-points): from 15 s (bands at 179 k-points) to 1.8 min (bands at 939 k-points) on 16 vCPUs, summing to 24 min.", "BoltzTraP2, band interpolation and Boltzmann transport, 4 runs (24 atoms): from 4 s (9 bands, 72 irreducible k-points) to 12 s (10 bands, 1,357 irreducible k-points) on 4 vCPUs (Intel Xeon), summing to 26 s.", "BoltzTraP2, band interpolation and Boltzmann transport, 2 runs (24 atoms, 10 bands): 33 s (3,655 irreducible k-points) and 6.3 min (10,329 irreducible k-points) on 32 vCPUs (Intel Xeon).", "Together these used 10 vCPU-hours."]}}